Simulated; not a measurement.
{"material": "amorphous Ti₀.₉Tb₀.₁O₁.₉₅ on 4H-SiC", "family": "amorphous insulators on GaN and silicon carbide", "design": {"channel": "4H-SiC", "host": "Ti", "guest": "Tb", "share": 0.1, "nitrogen": 0}, "what": "one cell of amorphous Ti₀.₉Tb₀.₁O₁.₉₅", "formula": "Tb4Ti32O70", "method": "Quenched from the melt with the learned potential PET-MAD, which also gave the vibrations, and relaxed with its cell in r²SCAN (our DFT code). The gap with vibrations is from one snapshot, so its difference from the gap at rest is noisy. A gap is at Γ. It passes over one filled level for every 20 anions, and up to as many empty ones that are spread over fewer than ten atoms. The number of empty levels that are passed over is 1 in r²SCAN, 0 in HSE06, and in dielectric-dependent PBE0 1 at rest and 1 in the snapshot. So those four gaps may not all end on the same level. With no empty level passed over in each, and the same filled ones, the gaps would be 3.48, 4.71, 5.27 and 5.01 eV. Our DFT code is version 0.2.0, and VASP is version 6.6.1, in our patched build r10. PET-MAD gives forces in two ways, as the gradient of its energy and by a quicker direct prediction, which needn't agree with it. This cell was quenched with the gradient, and the glasses in the method's own check against measurements with the direct forces. The optical permittivity is from r²SCAN in VASP.", "check_against_measurements": {"summary": "Barriers for holes were compared with 18 photoemission values from three groups, mostly of simple oxides on GaN. A change of insulator within one group's values was 0.63 eV off, against 1.03 eV for predicting no change, but among the metal oxides alone it was hardly better than predicting no change. Barriers for electrons failed the same check (1.6 eV off, no better than no change), and oxynitrides, the interface's own dipole and the other properties are unchecked.", "properties": {"barrier for holes": {"bar": "missed, with an error in a change of 0.63 eV, where 0.5 was allowed and predicting no change gives 1.03", "least_change_taken_as_resolved": "0.65 eV"}}, "failed": {"barrier for electrons": "an error in a change of 1.63 eV, against a bar of 0.50 and 1.60 for predicting no change"}}, "known_limit": "Against 12 measured cases on GaN and SiC, ten of this method's conduction edges were within about 0.8 eV, as often high as low. MgO's was about 3 eV too low, and that of an oxide of Al and Ti 1.5 eV too high. So a change in the barrier for electrons between insulators was no better than predicting none. Where our DFT code holds a lanthanide's 4f shell in the core, it uses pslibrary's PAW files with an added f projector. That projector was set by agreement with VASP, so a repeat in VASP isn't wholly independent.", "caveats": ["The learned potential treated Tb as Y. DFT has Tb with its 4f shell in the core, so the edges leave out any 4f levels.", "By our own rule, a cell is partly crystallised if its cations' strongest Bragg peak is over half a perfect crystal's. Glassy ones have 0.15 to 0.4 of it, and some lie between.", "The hybrid's gaps of these glasses can miss those of real films by about 2 eV either way. Silica's is 9.9 eV against a measured 8.9 (Afanas'ev and Stesmans, 2000), and MgO's barriers on GaN are 2.3 eV for holes and 0.1 for electrons, against a measured 1.2 and 2.8 (Supardan and colleagues, 2019)."], "quench_ps": 13.8, "partly_crystallised": false, "density_g_cm3": 3.733, "optical_permittivity_zz": 4.357, "gap_ev": {"r2scan": 3.511, "hse06": 4.705, "dielectric_dependent_pbe0": 5.286, "dielectric_dependent_pbe0_with_vibrations": 5.083}, "cations": {"Tb": {"anions_around": 8.25, "median_bond_angstrom": 2.383}, "Ti": {"anions_around": 5.188, "median_bond_angstrom": 1.905}}, "largest_force_left_ev_angstrom": 0.049, "structure_from_learned_potential": {"lattice_angstrom": [[11.41, 0.0, 0.0], [0.0, 11.41, 0.0], [0.0, 0.0, 11.41]], "sites_fractional": [["Ti", 0.0238, 0.1553, 0.5757], ["Ti", 0.0026, 0.991, 0.9611], ["Tb", 0.2379, 0.4295, 0.1139], ["O", 0.4922, 0.1656, 0.1884], ["O", 0.8168, 0.1676, 0.3938], ["Ti", 0.2714, 0.6777, 0.338], ["O", 0.8343, 0.3557, 0.2258], ["Ti", 0.6282, 0.8294, 0.533], ["O", 0.4469, 0.2117, 0.8465], ["O", 0.8861, 0.6227, 0.1158], ["O", 0.8456, 0.9579, 0.435], ["O", 0.302, 0.5936, 0.7173], ["O", 0.779, 0.4292, 0.441], ["Ti", 0.0437, 0.7612, 0.8374], ["O", 0.2784, 0.0072, 0.8097], ["O", 0.6517, 0.4546, 0.6182], ["O", 0.3243, 0.3315, 0.2937], ["O", 0.1287, 0.1458, 0.692], ["O", 0.5717, 0.3384, 0.3645], ["Ti", 0.7203, 0.9992, 0.0446], ["O", 0.4351, 0.1493, 0.6208], ["Ti", 0.9632, 0.2927, 0.1466], ["O", 0.6127, 0.2944, 0.9879], ["O", 0.4481, 0.0452, 0.4034], ["O", 0.6887, 0.2307, 0.5939], ["Ti", 0.161, 0.9009, 0.2448], ["Ti", 0.1641, 0.9665, 0.6873], ["Ti", 0.5297, 0.4512, 0.0147], ["O", 0.4717, 0.8156, 0.5431], ["Tb", 0.2523, 0.2078, 0.8327], ["Ti", 0.605, 0.4658, 0.4579], ["O", 0.3005, 0.9375, 0.5898], ["O", 0.2466, 0.7756, 0.1868], ["O", 0.2974, 0.6483, 0.5066], ["O", 0.425, 0.6876, 0.2924], ["O", 0.1221, 0.1832, 0.4436], ["Ti", 0.4355, 0.0281, 0.2502], ["O", 0.2369, 0.3907, 0.9159], ["O", 0.9533, 0.1404, 0.1999], ["Ti", 0.5682, 0.754, 0.2691], ["Ti", 0.2989, 0.7071, 0.0462], ["O", 0.0218, 0.6054, 0.8746], ["O", 0.9624, 0.8101, 0.9736], ["O", 0.0599, 0.98, 0.5556], ["Ti", 0.484, 0.1816, 0.9952], ["Ti", 0.3367, 0.4856, 0.8355], ["O", 0.0396, 0.4251, 0.0728], ["Ti", 0.1716, 0.3145, 0.3742], ["O", 0.214, 0.7657, 0.9166], ["O", 0.1617, 0.814, 0.3838], ["Ti", 0.4482, 0.0138, 0.5579], ["O", 0.1073, 0.9613, 0.0914], ["O", 0.5491, 0.4642, 0.177], ["O", 0.5117, 0.899, 0.2105], ["O", 0.4519, 0.4506, 0.5306], ["Ti", 0.8679, 0.6754, 0.6108], ["Ti", 0.7559, 0.1002, 0.5401], ["O", 0.8748, 0.2839, 0.0112], ["O", 0.1627, 0.6107, 0.0691], ["O", 0.9361, 0.7603, 0.7228], ["O", 0.2674, 0.0252, 0.2354], ["O", 0.3213, 0.129, 0.0181], ["O", 0.6263, 0.5907, 0.3675], ["Ti", 0.878, 0.3199, 0.3884], ["O", 0.8805, 0.0941, 0.631], ["Ti", 0.7991, 0.3877, 0.6311], ["Ti", 0.8121, 0.7737, 0.0752], ["O", 0.772, 0.3445, 0.7849], ["O", 0.6744, 0.7033, 0.1601], ["O", 0.9354, 0.2998, 0.5502], ["O", 0.6988, 0.4923, 0.0054], ["O", 0.5832, 0.0585, 0.9844], ["Ti", 0.0159, 0.5747, 0.03], ["O", 0.1979, 0.4073, 0.5001], ["Ti", 0.3086, 0.4887, 0.5799], ["Tb", 0.5221, 0.3126, 0.6898], ["O", 0.6557, 0.8241, 0.3811], ["Ti", 0.4732, 0.3221, 0.2406], ["O", 0.0085, 0.94, 0.2948], ["Ti", 0.9889, 0.8798, 0.4448], ["O", 0.1759, 0.801, 0.6988], ["O", 0.6263, 0.9901, 0.5742], ["O", 0.8543, 0.0431, 0.9664], ["Ti", 0.7548, 0.3527, 0.9416], ["O", 0.4011, 0.8275, 0.0059], ["O", 0.4167, 0.3384, 0.069], ["Ti", 0.3247, 0.7652, 0.6253], ["O", 0.0957, 0.1347, 0.9593], ["O", 0.8339, 0.8964, 0.1647], ["O", 0.2248, 0.5455, 0.283], ["O", 0.3818, 0.5658, 0.0072], ["O", 0.3255, 0.3732, 0.7089], ["O", 0.7124, 0.8487, 0.9813], ["O", 0.0255, 0.3612, 0.3224], ["Tb", 0.7329, 0.5239, 0.2099], ["O", 0.0524, 0.9429, 0.8171], ["O", 0.723, 0.0723, 0.1925], ["Ti", 0.1842, 0.1148, 0.0952], ["O", 0.7168, 0.7242, 0.6106], ["O", 0.4945, 0.4513, 0.8466], ["O", 0.9395, 0.7317, 0.4789], ["Ti", 0.8535, 0.0372, 0.2744], ["O", 0.4138, 0.793, 0.7581], ["O", 0.8839, 0.5206, 0.6448], ["Ti", 0.3347, 0.8675, 0.8695], ["O", 0.1499, 0.2537, 0.1677]]}, "structure_after_r2scan": {"lattice_angstrom": [[11.051, 0.086, 0.559], [0.086, 11.178, 0.16], [0.559, 0.16, 11.869]], "sites_fractional": [["Ti", 0.0338, 0.1564, 0.5774], ["Ti", 0.9996, 0.9765, 0.9748], ["Tb", 0.2247, 0.4329, 0.1269], ["O", 0.4831, 0.1634, 0.183], ["O", 0.8389, 0.1423, 0.3834], ["Ti", 0.2656, 0.678, 0.354], ["O", 0.8516, 0.3331, 0.2093], ["Ti", 0.6616, 0.843, 0.5253], ["O", 0.4511, 0.2118, 0.8484], ["O", 0.8707, 0.6024, 0.1072], ["O", 0.8288, 0.9277, 0.5074], ["O", 0.3246, 0.6089, 0.7147], ["O", 0.7858, 0.4291, 0.4051], ["Ti", 0.0536, 0.7521, 0.8238], ["O", 0.2736, 0.0097, 0.8063], ["O", 0.6539, 0.4634, 0.5993], ["O", 0.3186, 0.3372, 0.2933], ["O", 0.1237, 0.1489, 0.6963], ["O", 0.5798, 0.3462, 0.3358], ["Ti", 0.7123, 0.9937, 0.0465], ["O", 0.4177, 0.1601, 0.6292], ["Ti", 0.9636, 0.2856, 0.097], ["O", 0.6151, 0.2964, 0.9855], ["O", 0.4332, 0.0668, 0.4059], ["O", 0.6791, 0.2415, 0.5638], ["Ti", 0.1486, 0.8949, 0.25], ["Ti", 0.1638, 0.9699, 0.6978], ["Ti", 0.5262, 0.4626, 0.0038], ["O", 0.4907, 0.8157, 0.5378], ["Tb", 0.2487, 0.2102, 0.8326], ["Ti", 0.6039, 0.454, 0.452], ["O", 0.3055, 0.939, 0.5952], ["O", 0.2496, 0.771, 0.2001], ["O", 0.2994, 0.6572, 0.514], ["O", 0.4236, 0.6824, 0.3058], ["O", 0.1414, 0.2074, 0.4562], ["Ti", 0.4216, 0.0322, 0.2626], ["O", 0.2393, 0.3896, 0.9308], ["O", 0.9594, 0.1193, 0.1615], ["Ti", 0.5718, 0.7535, 0.2918], ["Ti", 0.3003, 0.7195, 0.0506], ["O", 0.0763, 0.5951, 0.8674], ["O", 0.9688, 0.7736, 0.9777], ["O", 0.0634, 0.9855, 0.5637], ["Ti", 0.4779, 0.1843, 0.9931], ["Ti", 0.3277, 0.4928, 0.8406], ["O", 0.0348, 0.4334, 0.0653], ["Ti", 0.1783, 0.3573, 0.399], ["O", 0.2298, 0.7757, 0.9197], ["O", 0.1591, 0.8214, 0.3924], ["Ti", 0.4465, 0.0307, 0.5552], ["O", 0.1051, 0.9397, 0.0979], ["O", 0.5508, 0.4669, 0.1577], ["O", 0.5082, 0.9008, 0.2329], ["O", 0.4463, 0.4338, 0.5292], ["Ti", 0.867, 0.6659, 0.6304], ["Ti", 0.7643, 0.1016, 0.5363], ["O", 0.8807, 0.2982, 0.9717], ["O", 0.1531, 0.6221, 0.087], ["O", 0.9224, 0.7386, 0.7482], ["O", 0.2501, 0.0262, 0.2356], ["O", 0.3192, 0.1134, 0.0127], ["O", 0.6179, 0.5896, 0.3741], ["Ti", 0.894, 0.3129, 0.3697], ["O", 0.8728, 0.1121, 0.6351], ["Ti", 0.7948, 0.3777, 0.6164], ["Ti", 0.81, 0.7622, 0.0784], ["O", 0.737, 0.3251, 0.7611], ["O", 0.6712, 0.698, 0.1761], ["O", 0.9289, 0.2988, 0.5264], ["O", 0.6907, 0.5032, 0.9582], ["O", 0.5799, 0.0561, 0.9862], ["Ti", 0.0213, 0.5918, 0.0198], ["O", 0.1819, 0.4352, 0.5312], ["Ti", 0.3073, 0.501, 0.592], ["Tb", 0.5224, 0.3156, 0.6908], ["O", 0.6807, 0.828, 0.3757], ["Ti", 0.4737, 0.3237, 0.229], ["O", 0.985, 0.9312, 0.3182], ["Ti", 0.9889, 0.8771, 0.4699], ["O", 0.172, 0.7982, 0.6996], ["O", 0.6176, 0.0057, 0.5698], ["O", 0.851, 0.04, 0.9626], ["Ti", 0.7491, 0.3577, 0.9102], ["O", 0.4102, 0.8368, 0.0087], ["O", 0.4104, 0.3396, 0.0709], ["Ti", 0.3488, 0.768, 0.6276], ["O", 0.0903, 0.1194, 0.9609], ["O", 0.8476, 0.8928, 0.1507], ["O", 0.2134, 0.5416, 0.3112], ["O", 0.3806, 0.574, 0.0122], ["O", 0.3151, 0.3838, 0.7216], ["O", 0.708, 0.8389, 0.9937], ["O", 0.043, 0.3757, 0.3228], ["Tb", 0.7279, 0.5038, 0.2194], ["O", 0.047, 0.9341, 0.8283], ["O", 0.7159, 0.0706, 0.1863], ["Ti", 0.1753, 0.1024, 0.0945], ["O", 0.7161, 0.7204, 0.6108], ["O", 0.4863, 0.4525, 0.8458], ["O", 0.9645, 0.7211, 0.5086], ["Ti", 0.8531, 0.0355, 0.25], ["O", 0.4275, 0.8105, 0.7562], ["O", 0.8829, 0.5053, 0.6501], ["Ti", 0.353, 0.8809, 0.8741], ["O", 0.1383, 0.252, 0.1371]]}, "run_times": ["r²SCAN and HSE06 on the channel's crystal in our DFT code (8 atoms): 8 s on 16 vCPUs (Intel Xeon).", "melt and quench of the insulator on the channel with PET-MAD, 10 runs (283 atoms): 989 to 1,533 s each on 16 vCPUs (AMD EPYC, Intel Xeon).", "r²SCAN relaxation of the stack in our DFT code, 10 runs (379 atoms): 213 to 399 s each on 16 vCPUs (AMD EPYC, Intel Xeon).", "melt, quench and vibrations of the glass with PET-MAD, on its energy's gradient, 6 runs (106 atoms): 2,608 to 4,984 s each on 4 vCPUs (AMD EPYC, Intel Xeon).", "r²SCAN relaxation of the glass in our DFT code, 6 runs (106 atoms): 219 to 380 s each on 16 vCPUs (AMD EPYC).", "levels of the glass in our DFT code, once with HSE06 and twice with dielectric-dependent PBE0, 6 runs (106 atoms): 284 to 649 s each on 16 vCPUs (AMD EPYC, Intel Xeon)."]}